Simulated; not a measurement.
{"formula": "Sr2CuOsO6", "space_group": "I4/m", "property": "electric field gradients and quadrupole couplings", "method": {"name": "r²SCAN+U (U = 3 eV on Cu)", "program": "dft", "known_error": "These runs use the DFT code's usual PAW data, as the ground state did."}, "notes": ["The gradients are for atoms at rest. Vzz is the tensor's principal value of largest size. A coupling is the size of eQVzz/h, for the isotope's tabulated quadrupole moment Q (Stone, IAEA, INDC(NDS)-0833, 2021). A site's number counts its element's sites in the structure's order.", "Spin–orbit coupling is left out, which can move the gradients at and beside Os. In our tests it moved some heavy elements' by next to nothing, and Bi's in Bi₂Se₃ by over half.", "We haven't compared a gradient at Os with measurement, so the known error doesn't cover it.", "The gradients are those of the magnetic state, whose order, uneven filling of the orbitals or slight distortion can give a site a gradient or an asymmetry that the structure's symmetry forbids. Where it makes a site's atoms differ, the largest is given. An NQR line leaves out the hyperfine field of that order, which would split it.", "The gradient at Os depends on how its open d shell is filled, which spin–orbit coupling, left out here, can change. In our tests on four salts of Fe with nearly degenerate d orbitals, the splittings were mostly 1.6 to 3 times too large.", "The remaining notes are on the crystal's structure and ground state.", "The magnetic orders were compared without spin–orbit coupling, which is strong on Os, and can change which is lowest.", "r²SCAN+U can choose the wrong magnetic order, or give one to a crystal that really has none."], "caution": "Some of these results are doubtful; see the notes after them.", "values": {"sites": {"Sr": {"Vzz_1e21_V_per_m2": -3.42, "asymmetry": 0.0, "isotope": "87Sr", "quadrupole_coupling_size_MHz": 25.2, "highest_NQR_line_MHz": 4.2}, "Cu": {"Vzz_1e21_V_per_m2": -17.5, "asymmetry": 0.0, "isotope": "63Cu", "quadrupole_coupling_size_MHz": 93.4, "highest_NQR_line_MHz": 46.7}, "Os": {"Vzz_1e21_V_per_m2": -11.0, "asymmetry": 0.0, "Vzz_axis": "along c (towards a neighbouring O)", "isotope": "189Os", "quadrupole_coupling_size_MHz": 228, "highest_NQR_line_MHz": 114}, "O1": {"Vzz_1e21_V_per_m2": 5.59, "asymmetry": 0.0, "isotope": "17O", "quadrupole_coupling_size_MHz": 3.46, "highest_NQR_line_MHz": 1.04}, "O2": {"Vzz_1e21_V_per_m2": 6.93, "asymmetry": 0.25, "isotope": "17O", "quadrupole_coupling_size_MHz": 4.29, "highest_NQR_line_MHz": 1.27}}}, "structure": {"cell": {"a": 5.358, "c": 8.568}, "sites": [["Sr", "4d", 0, 0.5, 0.25], ["Cu", "2a", 0, 0, 0], ["Os", "2b", 0, 0, 0.5], ["O", "4e", 0, 0, 0.2738], ["O", "8h", 0.1993, 0.3095, 0]], "relaxed_in": "r²SCAN+U (U = 3 eV on Cu)", "starting_structure": "a calculated one from the Materials Project"}, "ground_state": {"method": "r²SCAN+U", "program": "dft", "energy_above_hull_meV_per_atom": 12, "magnetic_order": "ferrimagnetic"}, "notes_on_the_results": {"notes": ["By Löwdin's projections in the DFT code, Os's d orbitals hold 5.61 electrons, and dxy + dx²−y² − (dxz + dyz)/2 − dz² is −0.14, with z along the axis of Vzz. These counts move charge from anions to cations, so they compare only between sites with like neighbours, and to about 0.03 electron. A positive imbalance makes Vzz more positive, but uneven p orbitals, which aren't counted, often outweigh it.", "At Sr, Cu, O1 and O2, a coarser mesh of k-points may change the gradient by up to a quarter, or by 0.04 × 10²¹ V/m² where it is small.", "The remaining notes are on the crystal's structure and ground state.", "The electrons with a U may settle in several states, and this is the lowest that a search found in this cell.", "The crystal comes out as a metal with its U, which suits insulators: a U favours moments, and an order of charges or orbitals that would open a gap can be missed."]}, "run_times": {"this_property": ["r²SCAN+U single point with electric field gradients (10 atoms, 15×15×15 k-mesh, spin-polarised): 67 s on 16 vCPUs (Intel Xeon).", "r²SCAN+U single point with electric field gradients on a coarser k-mesh as a check (10 atoms, 12×12×12 k-mesh, spin-polarised): 3.0 min on 4 vCPUs (Intel Xeon).", "r²SCAN+U single point (10 atoms, 784 k-points, spin-polarised): 24 s on 16 vCPUs (AMD EPYC).", "Together these used 36 vCPU-minutes."]}}